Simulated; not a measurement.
{"formula": "C6H14N2O9", "space_group": "C2/c", "property": "orbital make-up of the electronic states", "method": {"name": "r²SCAN+rVV10, with Löwdin's projections of the states", "program": "our DFT code", "known_error": "In our tests on 61 crystals, our DFT code and VASP agreed within 0.05 eV on a centre and 1 point on a share nine times in ten, but another choice of orbitals often changes a share by 10 to 60% of itself, and typically moves a centre by 0.1 eV, or by 0.3 for an early metal's d and 0.7 for a metal's p."}, "notes": ["Our DFT code projects the states on free atoms' orbitals, made orthogonal by Löwdin's method, and our own script averages over energy, so counts and shares are approximate.", "A shell's centre is the mean energy of the middle 80% of its filled states, over all its element's atoms, and its marks are the means around their 10% and 90% points. Its count includes its share of the bonds, so a formally empty shell has one too.", "Energies are from the valence-band top, and states are counted down to −12 eV. A shell may have gaps between its marks, so its centre is a mean and needn't be a level. Weight in a distant band can pull a mark far out, and the centre too.", "The shares of the highest filled and the lowest empty state are means over any states that are degenerate with them. Those within 0.3 eV can differ, since a flatter band nearby can outweigh that state.", "The rest of the states lies in shells that aren't named, such as most elements' outer s, or in no orbital, as between the atoms.", "The remaining notes are on the crystal's structure and ground state.", "In a crystal of molecules, the gap in r²SCAN+rVV10 was typically 35 to 45% narrower than by G₀W₀ in our tests."], "caution": "Some of these results are doubtful; see the notes after them.", "values": {"filled_shells": {"C 2p": {"electrons_per_atom": 2.2, "centre_eV": -5.58, "lower_mark_eV": -10.1, "upper_mark_eV": -2.6}, "H 1s": {"electrons_per_atom": 0.5, "centre_eV": -6.31, "lower_mark_eV": -9.7, "upper_mark_eV": -2.8}, "O 2p": {"electrons_per_atom": 4.7, "centre_eV": -3.42, "lower_mark_eV": -7.5, "upper_mark_eV": -0.6}, "N 2p": {"electrons_per_atom": 3.9, "centre_eV": -6.75, "lower_mark_eV": -8.9, "upper_mark_eV": -3.4}}, "shares_within_0.3_eV_of_the_valence_band_top_percent": {"O 2p": 88, "C 2p": 5, "H 1s": 1, "N 2p": 1, "the rest": 5}, "shares_within_0.3_eV_of_the_conduction_band_bottom_percent": {"O 2p": 48, "C 2p": 46, "H 1s": 1, "the rest": 5}, "shares_of_the_highest_filled_state_percent": {"O 2p": 85, "C 2p": 8, "N 2p": 1, "the rest": 6}, "shares_of_the_lowest_empty_state_percent": {"O 2p": 47, "C 2p": 44, "H 1s": 1, "the rest": 8}}, "structure": {"cell": {"a": 17.284, "b": 5.665, "c": 13.9, "beta": 127.36}, "sites": [["C", "8f", 0.1082, 0.0401, 0.15], ["C", "8f", 0.1128, 0.2084, 0.6071], ["C", "8f", 0.2156, 0.3533, 0.9687], ["H", "8f", 0.0407, 0.273, 0.2412], ["H", "8f", 0.0668, 0.409, 0.8525], ["H", "8f", 0.1025, 0.147, 0.8343], ["H", "8f", 0.1069, 0.4588, 0.1342], ["H", "8f", 0.1027, 0.1913, 0.9562], ["H", "8f", 0.2251, 0.4398, 0.9064], ["H", "8f", 0.226, 0.4834, 0.0334], ["O", "4e", 0, 0.3781, 0.25], ["O", "8f", 0.1041, 0.055, 0.2364], ["O", "8f", 0.1059, 0.3784, 0.666], ["O", "8f", 0.1086, 0.2096, 0.092], ["O", "8f", 0.1213, 0.2335, 0.5272], ["N", "8f", 0.1142, 0.2666, 0.8982]], "relaxed_in": "r²SCAN+rVV10", "starting_structure": "a measured one from the Crystallography Open Database"}, "ground_state": {"method": "r²SCAN+rVV10", "program": "our DFT code", "energy_above_hull_meV_per_atom": 101, "magnetic_order": "none"}, "notes_on_the_results": {"notes": ["What a shell has below the lowest energy that is counted, as in the 2s bands of N, O and F, is left out, so its count can be short. That limit may run through a band here, so the marks and centres of C 2p may depend on it."]}, "run_times": {"this_property": ["Our DFT code, r²SCAN+rVV10 single point with density of states (62 atoms, 5×5×5 k-mesh, 11×11×11 k-mesh for the density of states): 5.7 min on 16 vCPUs (AMD EPYC)."]}}